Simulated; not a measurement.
{"formula": "Cs2LiAl3F12", "space_group": "R-3m", "property": "point defect", "of": {"defect": "Ba on Cs's site"}, "method": {"name": "HSE06 supercell at one k-point, with the atoms held where r²SCAN left them after a search in PBEsol, and corrected for its size", "program": "VASP 6.6.1, with our DFT code for the band gap and the permittivities, and pydefect 0.10.1 for the correction"}, "notes": ["Charges from +1 to −1 were calculated, in a supercell of 72 atoms whose images lie 9.9 Å apart. There, at one mean-value k-point, away from Γ, VASP relaxed 13 defect structures with PBEsol, and then, with r²SCAN, the best at each charge that the defect held. A relaxation stops, often at its first step in the second functional, once it is predicted to gain under 4 meV more in the first or 8 meV in the second, and that gain is counted. One that runs out of steps may have up to 50 meV left. The size correction (after Kumagai and Oba) uses a static permittivity of 5.5 to 8.2 by axis.", "Only the nearest neighbours are listed, so longer bonds may be left out.", "The remaining notes are on the crystal's structure and ground state.", "The gap of a halide in r²SCAN is typically 25 to 35% too narrow, by our tests."], "caution": "Some of these results are doubtful; see the notes after them.", "values": {"host_band_gap_eV": 9.62, "stable_charges": [1, 0], "transition_levels": [{"charges": "+1/0", "above_valence_band_eV": 8.76, "below_conduction_band_eV": 0.85}]}, "structure": {"cell": {"a": 6.974, "c": 17.488}, "sites": [["Cs", "6c", 0, 0, 0.373], ["Li", "3a", 0, 0, 0], ["Al", "9d", 0.5, 0, 0.5], ["F", "18h", 0.1255, 0.8745, 0.1821], ["F", "18h", 0.1385, 0.8615, 0.9317]], "relaxed_in": "r²SCAN", "starting_structure": "a measured one from the Crystallography Open Database"}, "ground_state": {"method": "r²SCAN", "program": "our DFT code", "energy_above_hull_meV_per_atom": 0, "magnetic_order": "none"}, "notes_on_the_results": {"notes": ["VASP then ran HSE06 on three of the defect's structures and on the perfect cell, with the atoms held. Those are the states that were stable in r²SCAN or might become so, and the hybrid hasn't tested any other charge. The valence-band top is the perfect cell's highest level, moved by r²SCAN's step from its k-point to the true top, and the gap of 9.6 eV is HSE06's by our DFT code.", "As the Fermi level rises through the gap, the defect's charge goes from +1 to 0. (+1/0) lies 8.76 eV above the valence-band top and 0.85 eV below the conduction-band bottom. No negative state was found to be stable in the gap (though the crossing (0/−1) lies only 0.35 eV inside the conduction band).", "Counting from the valence-band top, the study from r²SCAN's energies, in the same gap, has (+1/0) at 8.65 eV.", "At a charge of +1, it has 13 F at 2.71 to 3.81 Å, where Cs had 18 F at 3.02 to 3.67 Å (of which 5 F are now 3.49 to 4.16 Å away), and lies 0.5 Å off the site. At a charge of 0, with one unpaired electron and 73% of the atoms' spin on one Ba, it has 12 F at 2.70 to 3.85 Å, where Cs had 18 F at 3.02 to 3.67 Å (of which 6 F are now 3.53 to 4.42 Å away), and lies 0.8 Å off the site.", "HSE06 often makes so wide a gap too narrow, by a few tenths of an eV or, in the widest, by over 2 eV, so levels may lie further from one edge or both than is given, and one just inside the true gap may be missed."], "on_the_method": {"known_error": "Twenty donors' levels were 0.13 eV from measured ones on average, but the eight deeper than 0.1 eV were 0.3 off and the worst 1.2."}}, "run_times": {"this_property": ["Our DFT code, r²SCAN single point (18 atoms, 50 k-points): 7 s on 4 vCPUs (AMD EPYC).", "Our DFT code, HSE06 single point with band energies (18 atoms, 3×3×3 k-mesh, bands at 1 k-point): 25 s on 16 vCPUs (AMD EPYC).", "Our DFT code, r²SCAN single point with band energies (18 atoms, 108 k-points, bands at 4 k-points): 10 s on 4 vCPUs (AMD EPYC).", "Our DFT code, r²SCAN DFPT Γ-point phonons, permittivity and Born charges with their ground state (18 atoms, 50 k-points, further k-points of its own for the field's response): 27 s on 16 vCPUs (AMD EPYC).", "pydefect, finite-size charge corrections, 14 runs: 1 to 2 s each on 4 vCPUs, summing to 26 s.", "Its runs, timed or not, include those on the perfect crystal, and the semilocal search for the defect's structures."]}}